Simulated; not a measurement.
{"formula": "C14H18Br2N2S2", "space_group": "P-1", "property": "refractive index and optical absorption", "method": {"name": "r²SCAN+rVV10 by independent particles, moved to HSE06's gap, without excitons, local fields, phonons or spin–orbit coupling", "program": "dft", "known_error": "In our tests on three crystals of molecules or rare-gas atoms the refractive index was 6 to 9% too high, partly because their relaxed cells are denser than the measured ones."}, "notes": ["Local fields, which are strong in a molecule or a molecular ion, would lower the index most along its bonds, and can halve the birefringence.", "The onsets rest on HSE06's gap, which is too narrow in such crystals, and leave out excitons, which lower a real edge and so take back much of that error, or reverse it. In our two tests, that gap lay 0.3 and 0.4 eV above the measured edge of absorption.", "Coordinates of k are in the reciprocal axes of the conventional cell.", "The remaining notes are on the crystal's structure and ground state.", "In a crystal of molecules, the gap in r²SCAN+rVV10 was typically 35 to 45% narrower than by G₀W₀ in our tests."], "structure": {"cell": {"a": 4.992, "b": 8.217, "c": 9.709, "alpha": 86.68, "beta": 85.47, "gamma": 88.2}, "sites": [["C", "2i", 0.0604, 0.2661, 0.4534], ["C", "2i", 0.0911, 0.4493, 0.0381], ["C", "2i", 0.1001, 0.231, 0.6061], ["C", "2i", 0.1591, 0.8171, 0.3108], ["C", "2i", 0.2875, 0.3359, 0.2182], ["C", "2i", 0.3222, 0.3109, 0.3691], ["C", "2i", 0.4286, 0.2575, 0.1127], ["H", "2i", -0.0224, 0.1593, 0.411], ["H", "2i", 0.0881, 0.6343, 0.5597], ["H", "2i", 0.1306, 0.8391, 0.2007], ["H", "2i", 0.178, 0.3393, 0.6486], ["H", "2i", 0.2388, 0.9279, 0.3476], ["H", "2i", 0.2538, 0.1339, 0.617], ["H", "2i", 0.3133, 0.7204, 0.3194], ["H", "2i", 0.3971, 0.4234, 0.4063], ["H", "2i", 0.4769, 0.2162, 0.3854], ["N", "2i", 0.0965, 0.444, 0.173], ["S", "2i", 0.3222, 0.3208, 0.9536], ["Br", "2i", 0.2959, 0.9, 0.8722]], "relaxed_in": "r²SCAN+rVV10", "starting_structure": "a measured one from the Crystallography Open Database"}, "values": {"refractive_index_at_long_wavelengths": 1.84, "electronic_permittivity": 3.44, "refractive_index_at_589_nm": 1.94, "refractive_index_at_589_nm_by_polarisation": {"at 43° from b": 1.62, "at 15° from c": 1.9, "at 45° from a": 2.3}, "birefringence_at_long_wavelengths": 0.483, "birefringence_at_589_nm": 0.681, "abbe_number": 8.3, "onset_of_direct_absorption_at_1_per_μm_eV": 3.09, "onset_above_band_gap_eV": 0.1, "onset_of_direct_absorption_at_10_per_μm_eV": 3.09, "direct_absorption_at_589_nm_per_μm": 0, "efficiency_of_an_ideal_solar_cell_0.5_μm_thick_by_direct_absorption_percent": 2.6}, "ground_state": {"method": "r²SCAN+rVV10", "program": "dft", "energy_above_hull_meV_per_atom": 215, "magnetic_order": "none"}, "notes_on_the_results": {"notes": ["Every transition is moved up by 0.68 eV, which makes the least direct gap 3.09 eV, as in HSE06. The band gap in HSE06 is 3.00 eV, and without phonons nothing is absorbed between the two.", "The transition across r²SCAN+rVV10's least direct gap, at a point near k = (0.29, −0.2, 0.34), is allowed: its Kane energy 2|p|²/m is 1.53 eV, as a mean over polarisations.", "Some polarisation reaches 1 per μm at 3.09 eV, but from 3.56 to 4.16 eV none does, and only at 4.75 eV do they all. The first polarisation lies at 47° from a and the last at 15° from a, 61° apart. In between, the strongest absorption falls back to 0.00 per μm, at 3.68 eV.", "Up to 10 eV, the mean ε₂, smoothed by 0.1 eV, has peaks of 4.7 at 3.2 eV, 1.3 at 5.2 eV, 2.5 at 6.9 eV and 4.3 at 9.7 eV.", "The mean indices, the absorption, its onsets and the efficiency are from n and k averaged over the three principal polarisations, whose permittivities are the eigenvalues of the complex tensor. The electronic permittivity is the mean of those eigenvalues in the static limit, and so needn't be the mean index squared.", "Sunlight (AM1.5G) offers 1.9 mA/cm² above the band gap of 3.00 eV, of which a film 500 nm thick on a mirror, with no reflection at its front, absorbs 1.0 by direct transitions. With only the radiative loss of a perfect absorber with that gap, a film's efficiency would be 2.6%.", "At photon energies where a polarisation has a negative ε₁ and an ε₂ under 0.05, it reflects light and hardly absorbs it, so its k counts as zero in the absorption, the onsets and the efficiency. That holds for a uniform film, and for these smeared lines, which have no far tails. Lines with tails could absorb much of that light, and so could a film of very fine grains, unless all three ε₁ are negative. Counting that k would raise the efficiency from 2.6 to 3.2%.", "The remaining notes are on the crystal's structure and ground state.", "Its volume ends 7% smaller than in the measured structure from which it began. The calculation leaves out thermal and zero-point expansion."]}, "run_times": {"this_property": ["HSE06 single point with band energies (38 atoms, 30 k-points, bands at 10 k-points): 25 s on 32 vCPUs (AMD EPYC).", "r²SCAN+rVV10 single point with independent-particle optics (38 atoms, 48 k-points, 12-point k-mesh for the optics, 150 bands, k·p interpolation between the k-points): 21 s on 16 vCPUs (AMD EPYC).", "r²SCAN+rVV10 single point with independent-particle optics (38 atoms, 48 k-points, 1 k-point for the optics, 50 empty bands): 29 s on 16 vCPUs (AMD EPYC).", "Together these used 27 vCPU-minutes."]}}